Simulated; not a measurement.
{"formula": "Cs2CrTe3O12", "space_group": "R-3m", "property": "refractive index and optical absorption", "method": {"name": "r²SCAN by independent particles, moved to HSE06's gap, without excitons, local fields, phonons or spin–orbit coupling", "program": "dft", "known_error": "We have no test on magnets, and in our tests on 54 other crystals with direct gaps over 1.2 eV, it missed the refractive index measured below the gap by 3% on average."}, "notes": ["HSE06 can hold up moments and open a false gap in a compound that is really a metal, as many with one d electron or a mixed valence are.", "The onsets share the error of HSE06's gap. In our tests on 44 magnetic insulators of 3d metals, HSE06 missed the measured gap, mostly an edge of absorption, by 0.7 eV on average, and was usually too wide.", "The remaining notes are on the crystal's structure and ground state.", "r²SCAN can choose the wrong magnetic order, or give one to a crystal that really has none."], "caution": "Some of these results are doubtful; see the notes after them.", "values": {"refractive_index_at_long_wavelengths": 1.98, "electronic_permittivity": 3.93, "refractive_index_at_589_nm": 2.07, "refractive_index_at_589_nm_by_polarisation": {"across c": 2.01, "along c": 2.19}, "birefringence_at_long_wavelengths": 0.161, "birefringence_at_589_nm": 0.261, "abbe_number": null, "onset_of_direct_absorption_at_1_per_μm_eV": 2.47, "onset_above_band_gap_eV": 0.2, "onset_of_direct_absorption_at_10_per_μm_eV": 2.68, "direct_absorption_at_589_nm_per_μm": 0, "efficiency_of_an_ideal_solar_cell_0.5_μm_thick_by_direct_absorption_percent": 8.4}, "structure": {"cell": {"a": 7.207, "c": 17.225}, "sites": [["Cs", "6c", 0, 0, 0.3708], ["Cr", "3a", 0, 0, 0], ["Te", "9d", 0.5, 0, 0.5], ["O", "18h", 0.127, 0.873, 0.9386], ["O", "18h", 0.1303, 0.8697, 0.1933]], "relaxed_in": "r²SCAN", "starting_structure": "a guess, made by putting other elements into another crystal's structure, and relaxing or resizing it with learned potentials"}, "ground_state": {"method": "r²SCAN", "program": "dft", "energy_above_hull_meV_per_atom": 0, "magnetic_order": "antiferromagnetic"}, "notes_on_the_results": {"notes": ["Every transition is moved up by 1.87 eV, which makes the least direct gap 2.45 eV, as in HSE06. The band gap in HSE06 is 2.28 eV, and without phonons nothing is absorbed between the two.", "The transition across r²SCAN's least direct gap is forbidden or nearly so: its Kane energy 2|p|²/m is under 0.01 eV. No transition at that point up to 3.0 eV higher has a mean Kane energy of 1 eV.", "Some polarisation reaches 1 per μm at 2.46 eV, but from 2.91 to 3.21 eV none does, and only at 3.70 eV do they all. By axis, it is first reached at 2.48 eV across c and 2.46 eV along c. In between, the strongest absorption falls back to 0.00 per μm, at 3.08 eV.", "Up to 9 eV, the mean ε₂, smoothed by 0.1 eV, has peaks of 0.88 at 2.7 eV, 1.3 at 4.0 eV, 2.6 at 6.9 eV and 2.1 at 8.1 eV.", "The mean index rises by 0.1832 from 656 to 486 nm, for an Abbe number of 5.9, which doesn't count, since the crystal absorbs at or near those wavelengths.", "Sunlight (AM1.5G) offers 9.3 mA/cm² above the band gap of 2.28 eV, of which a film 500 nm thick on a mirror, with no reflection at its front, absorbs 4.7 by direct transitions. With only the radiative loss of a perfect absorber with that gap, a film's efficiency would be 8.4%. That is as uncertain as the absorption near the edge.", "The shift exceeds the gap that it corrects, so the strength of the absorption near the edge is uncertain. Where that absorption is strong, the index is uncertain too, even at long wavelengths. In a magnet one shift for all transitions is crude, and those within an ion's own shell, which colour many such crystals, are missing. Its magnetic order, with its orbitals, has less symmetry than the given structure, and so adds to any difference between polarisations. Domains, or warmth, would average that part out. If p, d or f levels of Te form a band edge, spin–orbit coupling mixes them, which can brighten a weak or forbidden transition, though not one that parity forbids, and can shrink the spread between polarisations.", "The order of its spins splits polarisations that the given structure makes alike, so the spread of the onsets is unsure, and the birefringence may owe something to that order.", "A weaker band lies below the main absorption, and the onset at 1 per μm may be either's.", "The remaining notes are on the crystal's structure and ground state.", "In its magnetic order, a distortion strains the crystal by up to 0.4% and shifts atoms by up to 0.03 Å, which is averaged out in the structure that is given.", "Without a U, the gap in r²SCAN of a compound with moments on an open d shell can be several times too narrow."]}, "run_times": {"this_property": ["HSE06 single point with band energies (36 atoms, 15 k-points, bands at 5 k-points, spin-polarised): 48 s on 16 vCPUs (AMD EPYC).", "r²SCAN single point with independent-particle optics (36 atoms, 81 k-points, 272 bands, k·p interpolation between the k-points, spin-polarised): 3.8 min on 16 vCPUs (Intel Xeon).", "r²SCAN single point with independent-particle optics (36 atoms, 81 k-points, 1 k-point for the optics, 57 empty bands, spin-polarised): 27 s on 16 vCPUs (AMD EPYC).", "Together these used 81 vCPU-minutes."]}}